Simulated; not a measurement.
{"formula": "Mn3SnN", "space_group": "Pm-3m", "property": "surface energy and work function", "of": {"face": "(1 1 0)", "termination": "half a plane of Mn, with MnSnN at 1.43 Å beneath it as cut"}, "method": {"name": "r²SCAN on a slab", "program": "dft", "known_error": "In our r²SCAN tests on four faces of Fe and Ni, work functions were 0.25 to 1.0 eV too low, and Fe's mean surface energy matched measurement; other magnets' are untested."}, "notes": ["The slab was started in the crystal's magnetic order, and no other was tried at the face.", "The surface stress is rough: in our test on one face of a metal, it went from 0.8 to 1.9 N/m with the mesh and the thickness.", "The moments are sizes, for each element's outermost atoms, however deep those lie. Each is within a sphere whose radius is about 0.4 of its atom's shortest bond, so a change in that bond at the face changes the value by that alone.", "The cut leaves half of one plane on each side, and a face that ends in a whole plane can have very different values.", "The cut breaks 25.1 Mn–Mn (2.85 to 2.93 Å), 25.1 Mn–Sn (2.85 to 2.93 Å) and 8.4 Mn–N (2.04 Å) bonds per nm², for the two new faces together.", "The slab is bare and stoichiometric. A learned potential (PET-OMat) chose its cut and starting positions, from which r²SCAN relaxed it. A reconstruction may have been missed, and no other thickness was tried.", "The values leave out spin–orbit coupling.", "The remaining notes are on the crystal's structure and ground state.", "A non-collinear magnetic order, of which none was calculated, may be lower.", "r²SCAN can give a metal moments that are too large, or that the real one lacks, and can choose the wrong order.", "r²SCAN's large moments on Mn made several metals' volumes over 5% too large in our tests."], "caution": "The crystal's structure or ground state is in some doubt; see the notes after the results.", "values": {"surface_energy_J_per_m2": 1.18, "work_function_eV": 4.07, "tensile_surface_stress_averaged_over_directions_N_per_m": 1.1, "outer_atoms_move_out_from_slab_middle_A": {"Mn": -0.18}, "moment_within_spheres_of_topmost_atoms_μB": {"Mn": 3.45}, "their_moment_within_spheres_in_the_crystal_μB": {"Mn": 3.17}}, "structure": {"cell": {"a": 4.087}, "sites": [["Mn", "3c", 0, 0.5, 0.5], ["Sn", "1a", 0, 0, 0], ["N", "1b", 0.5, 0.5, 0.5]], "relaxed_in": "r²SCAN", "starting_structure": "a calculated one from the Materials Project", "slab": {"atoms": 40, "thickness_A": 11.4, "surface_cell": {"a": 5.86, "b": 8.17, "gamma": 87.7}}}, "ground_state": {"method": "r²SCAN", "program": "dft", "energy_above_hull_meV_per_atom": 0, "magnetic_order": "antiferromagnetic", "kind_of_order_is_decided_in_this_method": false}, "notes_on_the_results": {"notes": ["Another cut of this face gives 1.27 J/m², as the mean of its two sides.", "The remaining notes are on the crystal's structure and ground state.", "The magnetic order is undecided, since the lowest states are too close to rank with confidence.", "In its magnetic order, a distortion strains the crystal by up to 2.7%, which is averaged out in the structure that is given."]}, "run_times": {"this_property": ["The learned potential PET-OMat, first guess at the structure, which DFT may not use (10 atoms): 9 s on 4 vCPUs (AMD EPYC).", "The learned potential PET-OMat, screening and relaxations of candidate slabs, 3 runs (at most 96 atoms): from 36 s (1 face) to 1.9 min (7 faces) on 16 vCPUs (AMD EPYC), summing to 3.1 min.", "r²SCAN relaxation in a fixed cell, 5 runs (spin-polarised, cell with vacuum): from 44 s (30 atoms, 49 k-points, 5 steps) to 6.4 min (60 atoms, 28 k-points, 6 steps) on 16 vCPUs (AMD EPYC), summing to 12 min.", "r²SCAN single point, 9 runs (spin-polarised): from 45 s (10 atoms, 1,400 k-points) to 6.3 min (60 atoms, 60 k-points, cell with vacuum) on 16 vCPUs (AMD EPYC), summing to 19 min.", "Together these used 9.2 vCPU-hours.", "These runs were for 5 cuts of its faces together."]}}